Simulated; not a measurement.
{"formula": "Y8PtIn2", "space_group": "C2/m", "property": "magnetic ground state among collinear orders", "method": {"name": "r²SCAN", "program": "dft", "known_error": "On metals with no moment on V to Ni or in an f shell in our tests, it told rightly whether a magnet has a net moment or is an antiferromagnet in 4 of 7, gave moments to 7 of 18 that have no magnetic order, and made weak magnets' moments several times too large. Its competing phases and elements may have used any of our builds. Put on one zero, their energies agreed within 0.13 meV per atom in nine of ten, but about one magnetic run in fifty ended in another state."}, "notes": ["The values leave out spin–orbit coupling."], "structure": {"cell": {"a": 19.268, "b": 5.083, "c": 6.717, "beta": 105.76}, "sites": [["Y", "4i", 0.0894, 0, 0.4497], ["Y", "4i", 0.1481, 0, 0.9892], ["Y", "4i", 0.2843, 0, 0.6802], ["Y", "4i", 0.4792, 0, 0.2138], ["Pt", "2a", 0, 0, 0], ["In", "4i", 0.3189, 0, 0.2506]], "relaxed_in": "r²SCAN", "starting_structure": "a calculated one from the Alexandria database"}, "values": {"magnetic_order": "none", "kind_of_order_is_decided_in_this_method": true, "net_moment_μB_per_formula_unit": 0.0}, "ground_state": {"method": "r²SCAN", "program": "dft", "energy_above_hull_meV_per_atom": 88}, "notes_on_the_results": {"notes": ["No lower state came from starting with parallel or opposed spins."]}}